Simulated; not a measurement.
{"material": "amorphous Ti₁O₁.₇₁N₀.₁₉ on SiGe₃", "family": "amorphous insulators on silicon, germanium and other cubic channels", "design": {"channel": "SiGe3", "host": "Ti", "guest": null, "share": 0.1, "nitrogen": 0.1}, "what": "one periodic stack of amorphous Ti₁O₁.₇₁N₀.₁₉ and SiGe₃(001), with two interfaces", "formula": "Ti44Ge64N10O89Si24", "method": "A stack is periodic, with two abrupt interfaces on SiGe₃(001), and has no native oxide, interlayer, hydrogen or fixed charge. The insulator has just enough extra anions to take the electrons of the faces' cut bonds. The channel is an unstrained, ordered cell of eight atoms, and not a random alloy. The insulator was melted and quenched between the faces by the learned potential PET-MAD, with every mass set to 25 u, under restraints that keep the channel whole, its back bonds free of anions, the anions apart and the film unpolarised. Then r²SCAN relaxed it for up to about eight steps at one k-point, with the channel's inner planes held, and lined up the two sides by the potentials at their atoms. The insulator's edges are medians over 6 cells of the glass alone, which PET-MAD quenched and r²SCAN relaxed. They are from PBE0 with 1/ε∞ of exact exchange, in one snapshot of PET-MAD's zero-point and 300 K vibrations. The channel's edges are HSE06's at r²SCAN's lattice, with the valence edge raised as spin–orbit coupling raises r²SCAN's. The code is our DFT code, but for the channel's lattice and spin–orbit shift and the glass's ε∞, which are VASP's.", "check_against_measurements": {"summary": "This method failed its check, against internal photoemission from one group on 12 channels and photoemission from seven groups on silicon. Between channels, a change in the insulator's conduction edge over the channel's valence edge was 0.68 eV off (root mean square), where 0.5 was allowed and predicting no change gives 0.70. A change of insulator was 0.69 eV off for electrons, against 0.64, and 0.87 for holes, against 0.92. Without silica, both were about twice as far off as predicting no change. Against internal photoemission, the conduction edges of insulators other than silica lay 0.5 eV too low on silicon, on average, and 0.5 eV too high on germanium. Barriers for holes were 0.7 eV too high on average, and Al₂O₃'s and HfO₂'s on silicon 0.9 to 2.3 eV too high. Nine of the alloy channels weren't compared, SiGe among them. The channel's gap, which the barrier for electrons subtracts, is unchecked, as are the density, the permittivity and the bonds.", "properties": {}}, "caveats": ["The potential feels no long-range field, and it sets where the ions near the interface end up, and so the interface's dipole. Melting eight pairs again in r²SCAN moved their mean barriers by up to 0.7 eV, and the standard errors leave that out.", "A stack has a gap if r²SCAN gives it over 0.3 eV at its one k-point. The others are averaged in, and the mean is unsound if they are the majority.", "By our own rule, a cell is partly crystallised if its cations' strongest Bragg peak is over half a perfect crystal's. Glassy ones have 0.15 to 0.4 of it, and some lie between.", "The hybrid's gaps of these glasses can miss those of real films by about 2 eV either way. Silica's is 9.9 eV against a measured 8.9 (Afanas'ev and Stesmans, 2000)."], "this_stack": {"electron_barrier_ev": 0.567, "hole_barrier_ev": 2.526, "r2scan_gap_at_one_k_point_ev": 0.886}, "mean_of_all_stacks": {"electron_barrier_ev": 0.588, "hole_barrier_ev": 2.506, "percent_with_a_gap": 90.0}, "partly_crystallised": false, "strongest_bragg_peak_of_the_cations": 0.167, "mean_atom_of_the_channel_faces": {"bonds_to_insulator_anions": 1.938, "bonds_to_insulator_cations": 0.062, "bonds_along_the_face": 0.0, "share_with_under_four_bonds": 0.125}, "largest_force_left_ev_angstrom": 0.299, "quench_ps": 14.1, "structure_from_learned_potential": {"lattice_angstrom": [[11.229, 0.0, 0.0], [0.0, 11.229, 0.0], [0.0, 0.0, 31.407]], "sites_fractional": [["Ge", 0.0437, 0.0481, 0.446], ["Ge", 0.2463, 0.2512, 0.4429], ["Ge", 0.9789, 0.4615, 0.4449], ["Ge", 0.2588, 0.7719, 0.4594], ["Ge", 0.4708, 0.9539, 0.4393], ["Ge", 0.7647, 0.2575, 0.4407], ["Ge", 0.464, 0.4668, 0.4652], ["Ge", 0.7516, 0.7689, 0.4499], ["Ge", 0.3722, 0.1197, 0.4007], ["Ge", 0.3698, 0.614, 0.4083], ["Ge", 0.8825, 0.1222, 0.3979], ["Ge", 0.8705, 0.6238, 0.4068], ["Si", 0.125, 0.3736, 0.3969], ["Si", 0.1305, 0.8784, 0.4046], ["Si", 0.6121, 0.3808, 0.4062], ["Si", 0.627, 0.8679, 0.3983], ["Si", 0.2465, 0.9949, 0.3575], ["Si", 0.2496, 0.5026, 0.3582], ["Si", 0.75, 0.9977, 0.3577], ["Si", 0.7436, 0.4985, 0.361], ["Ge", 0.001, 0.2507, 0.3546], ["Ge", 0.0003, 0.7518, 0.3613], ["Ge", 0.5033, 0.2502, 0.3591], ["Ge", 0.4928, 0.7406, 0.3593], ["Ge", 0.1264, 0.1236, 0.3128], ["Ge", 0.3736, 0.3764, 0.3128], ["Ge", 0.1264, 0.6236, 0.3128], ["Ge", 0.3736, 0.8764, 0.3128], ["Ge", 0.6264, 0.1236, 0.3128], ["Ge", 0.8736, 0.3764, 0.3128], ["Ge", 0.6264, 0.6236, 0.3128], ["Ge", 0.8736, 0.8764, 0.3128], ["Ge", 0.0014, 0.9986, 0.2672], ["Ge", 0.2486, 0.2514, 0.2672], ["Ge", 0.0014, 0.4986, 0.2672], ["Ge", 0.2486, 0.7514, 0.2672], ["Ge", 0.5014, 0.9986, 0.2672], ["Ge", 0.7486, 0.2514, 0.2672], ["Ge", 0.5014, 0.4986, 0.2672], ["Ge", 0.7486, 0.7514, 0.2672], ["Ge", 0.3736, 0.1236, 0.2225], ["Ge", 0.3736, 0.6236, 0.2225], ["Ge", 0.8736, 0.1236, 0.2225], ["Ge", 0.8736, 0.6236, 0.2225], ["Si", 0.1264, 0.3764, 0.2225], ["Si", 0.1264, 0.8764, 0.2225], ["Si", 0.6264, 0.3764, 0.2225], ["Si", 0.6264, 0.8764, 0.2225], ["Si", 0.2486, 0.9986, 0.1788], ["Si", 0.2486, 0.4986, 0.1788], ["Si", 0.7486, 0.9986, 0.1788], ["Si", 0.7486, 0.4986, 0.1788], ["Ge", 0.0014, 0.2514, 0.1788], ["Ge", 0.0014, 0.7514, 0.1788], ["Ge", 0.5014, 0.2514, 0.1788], ["Ge", 0.5014, 0.7514, 0.1788], ["Ge", 0.1264, 0.1236, 0.1341], ["Ge", 0.3736, 0.3764, 0.1341], ["Ge", 0.1264, 0.6236, 0.1341], ["Ge", 0.3736, 0.8764, 0.1341], ["Ge", 0.6264, 0.1236, 0.1341], ["Ge", 0.8736, 0.3764, 0.1341], ["Ge", 0.6264, 0.6236, 0.1341], ["Ge", 0.8736, 0.8764, 0.1341], ["Ge", 0.0059, 0.9977, 0.088], ["Ge", 0.251, 0.2505, 0.0859], ["Ge", 0.9944, 0.5097, 0.0915], ["Ge", 0.2531, 0.7506, 0.0881], ["Ge", 0.4962, 0.003, 0.0855], ["Ge", 0.7465, 0.2535, 0.0892], ["Ge", 0.5015, 0.4994, 0.0855], ["Ge", 0.7461, 0.753, 0.0868], ["Ge", 0.3682, 0.1231, 0.0349], ["Ge", 0.3754, 0.6278, 0.0407], ["Ge", 0.8752, 0.1249, 0.0476], ["Ge", 0.8742, 0.628, 0.0427], ["Si", 0.1254, 0.395, 0.051], ["Si", 0.1401, 0.8836, 0.0435], ["Si", 0.6323, 0.3788, 0.0415], ["Si", 0.6269, 0.8793, 0.0421], ["Si", 0.2629, 0.9728, 0.9888], ["Si", 0.2239, 0.5222, 0.0028], ["Si", 0.7435, 0.0174, 0.0031], ["Si", 0.778, 0.4819, 0.9995], ["Ge", 0.9815, 0.2854, 0.0121], ["Ge", 0.0258, 0.746, 0.0016], ["Ge", 0.5347, 0.2283, 0.996], ["Ge", 0.4842, 0.7749, 0.9954], ["O", 0.3383, 0.2659, 0.7927], ["Ti", 0.0135, 0.9272, 0.6875], ["Ti", 0.7875, 0.4442, 0.6405], ["N", 0.987, 0.2092, 0.6718], ["O", 0.8967, 0.0308, 0.718], ["Ti", 0.1341, 0.6804, 0.9167], ["Ti", 0.0425, 0.9254, 0.8948], ["Ti", 0.0003, 0.1828, 0.8497], ["O", 0.2745, 0.443, 0.965], ["O", 0.4024, 0.5674, 0.5841], ["O", 0.114, 0.0335, 0.7257], ["O", 0.8189, 0.2615, 0.7401], ["O", 0.0317, 0.1584, 0.7902], ["O", 0.7628, 0.2821, 0.6514], ["N", 0.5238, 0.2547, 0.9385], ["Ti", 0.0458, 0.4881, 0.8432], ["O", 0.2229, 0.3832, 0.5531], ["Ti", 0.3947, 0.7217, 0.8706], ["Ti", 0.307, 0.5509, 0.7852], ["O", 0.9876, 0.0948, 0.9098], ["O", 0.2538, 0.8095, 0.5765], ["N", 0.1291, 0.2636, 0.8725], ["Ti", 0.2855, 0.258, 0.586], ["O", 0.6123, 0.2678, 0.8391], ["Ti", 0.4951, 0.4495, 0.6039], ["Ti", 0.1158, 0.792, 0.5403], ["O", 0.0699, 0.2442, 0.969], ["O", 0.8421, 0.6209, 0.6489], ["O", 0.2556, 0.1091, 0.5536], ["Ti", 0.8545, 0.4408, 0.752], ["O", 0.2798, 0.9743, 0.7936], ["O", 0.9567, 0.798, 0.5413], ["Ti", 0.5851, 0.791, 0.75], ["O", 0.0413, 0.8601, 0.7889], ["O", 0.8805, 0.6067, 0.7472], ["Ti", 0.3871, 0.3624, 0.9316], ["O", 0.6562, 0.0569, 0.8948], ["O", 0.5152, 0.7715, 0.5724], ["O", 0.8689, 0.3601, 0.4629], ["O", 0.2246, 0.6605, 0.5037], ["O", 0.6975, 0.4711, 0.8766], ["Ti", 0.3136, 0.3531, 0.6888], ["Ti", 0.2132, 0.6476, 0.699], ["Ti", 0.029, 0.2289, 0.7323], ["O", 0.1332, 0.6264, 0.9827], ["O", 0.0282, 0.7965, 0.9472], ["O", 0.4631, 0.4813, 0.7987], ["O", 0.5481, 0.7268, 0.947], ["O", 0.3696, 0.8794, 0.9782], ["O", 0.5615, 0.3129, 0.7445], ["O", 0.2155, 0.8115, 0.6997], ["Ti", 0.8193, 0.0449, 0.9042], ["O", 0.1459, 0.9931, 0.6493], ["O", 0.1906, 0.2501, 0.7201], ["O", 0.7349, 0.556, 0.9588], ["O", 0.932, 0.367, 0.8338], ["O", 0.9908, 0.6157, 0.8168], ["O", 0.7621, 0.8096, 0.5874], ["O", 0.4575, 0.4373, 0.6615], ["Ti", 0.6014, 0.5422, 0.8199], ["O", 0.4293, 0.7242, 0.7352], ["Ti", 0.0943, 0.1062, 0.5356], ["O", 0.8986, 0.9836, 0.6429], ["N", 0.213, 0.3219, 0.6405], ["Ti", 0.6923, 0.2948, 0.7083], ["O", 0.8739, 0.3799, 0.9863], ["O", 0.1594, 0.868, 0.4922], ["O", 0.3984, 0.2134, 0.693], ["O", 0.6504, 0.9443, 0.5207], ["Ti", 0.6028, 0.582, 0.9244], ["O", 0.0644, 0.548, 0.8969], ["O", 0.8322, 0.1947, 0.8675], ["N", 0.4068, 0.8343, 0.4654], ["O", 0.0516, 0.4844, 0.494], ["O", 0.3774, 0.8897, 0.6321], ["O", 0.9788, 0.789, 0.7124], ["Ti", 0.244, 0.979, 0.6021], ["Ti", 0.1211, 0.998, 0.7873], ["O", 0.4993, 0.488, 0.9459], ["O", 0.0934, 0.9611, 0.5678], ["O", 0.8848, 0.9141, 0.8802], ["Ti", 0.7749, 0.6573, 0.7027], ["O", 0.0911, 0.0239, 0.8482], ["O", 0.4388, 0.308, 0.584], ["Ti", 0.9009, 0.8912, 0.5871], ["O", 0.382, 0.3752, 0.8748], ["O", 0.7319, 0.1602, 0.4836], ["O", 0.5396, 0.6332, 0.8684], ["O", 0.5038, 0.0976, 0.7708], ["N", 0.7566, 0.4607, 0.7027], ["Ti", 0.1482, 0.1743, 0.9279], ["O", 0.2952, 0.6694, 0.9126], ["O", 0.1831, 0.0071, 0.9465], ["O", 0.6918, 0.708, 0.4973], ["O", 0.8255, 0.9033, 0.4634], ["O", 0.3336, 0.6783, 0.8204], ["O", 0.7383, 0.799, 0.728], ["O", 0.8459, 0.0263, 0.5611], ["Ti", 0.8401, 0.1093, 0.6742], ["O", 0.0072, 0.7896, 0.6265], ["O", 0.2953, 0.2224, 0.9374], ["O", 0.1219, 0.7958, 0.8757], ["Ti", 0.0, 0.6317, 0.6243], ["Ti", 0.4569, 0.5862, 0.6955], ["O", 0.9713, 0.044, 0.497], ["Ti", 0.7926, 0.0214, 0.5057], ["O", 0.4048, 0.8804, 0.8666], ["Ti", 0.4981, 0.2534, 0.7923], ["O", 0.3408, 0.009, 0.7062], ["O", 0.5322, 0.9152, 0.7072], ["Ti", 0.3827, 0.7319, 0.6], ["N", 0.3148, 0.5066, 0.7223], ["Ti", 0.1646, 0.5223, 0.5311], ["Ti", 0.2628, 0.3221, 0.8402], ["O", 0.6322, 0.6592, 0.7862], ["Ti", 0.2355, 0.1129, 0.6834], ["O", 0.6561, 0.1251, 0.6934], ["Ti", 0.0449, 0.3015, 0.6272], ["O", 0.0074, 0.3868, 0.7437], ["O", 0.5422, 0.883, 0.7946], ["O", 0.3418, 0.3563, 0.4688], ["O", 0.6579, 0.4735, 0.6063], ["O", 0.7334, 0.4368, 0.7971], ["Ti", 0.4245, 0.9746, 0.8194], ["O", 0.0887, 0.6138, 0.5716], ["O", 0.6116, 0.6414, 0.6944], ["Ti", 0.6522, 0.8001, 0.5446], ["N", 0.1982, 0.4608, 0.8174], ["O", 0.3115, 0.1151, 0.6267], ["O", 0.8127, 0.9867, 0.9596], ["Ti", 0.0137, 0.7115, 0.7679], ["O", 0.054, 0.2151, 0.577], ["O", 0.1025, 0.5848, 0.6648], ["Ti", 0.7651, 0.3518, 0.8475], ["N", 0.1456, 0.1568, 0.4736], ["O", 0.1594, 0.6457, 0.757], ["O", 0.9459, 0.4361, 0.6188], ["N", 0.3624, 0.6748, 0.6599], ["Ti", 0.5047, 0.0789, 0.7129], ["Ti", 0.3752, 0.8439, 0.6895], ["O", 0.639, 0.1104, 0.9935], ["O", 0.4354, 0.118, 0.8517], ["Ti", 0.5529, 0.1736, 0.8865]]}, "structure_after_r2scan": {"lattice_angstrom": [[11.229, 0.0, 0.0], [0.0, 11.229, 0.0], [0.0, 0.0, 31.407]], "sites_fractional": [["Ge", 0.0256, 0.0529, 0.4455], ["Ge", 0.241, 0.2487, 0.4407], ["Ge", 0.975, 0.4601, 0.4406], ["Ge", 0.2363, 0.8128, 0.4671], ["Ge", 0.467, 0.9514, 0.4376], ["Ge", 0.7591, 0.2624, 0.4417], ["Ge", 0.4597, 0.4571, 0.466], ["Ge", 0.7495, 0.7728, 0.4478], ["Ge", 0.3727, 0.1216, 0.4013], ["Ge", 0.3974, 0.5941, 0.4043], ["Ge", 0.8726, 0.1282, 0.3971], ["Ge", 0.8689, 0.6266, 0.4068], ["Si", 0.1224, 0.371, 0.3954], ["Si", 0.1192, 0.8831, 0.4055], ["Si", 0.6074, 0.3837, 0.4048], ["Si", 0.6248, 0.8687, 0.3973], ["Si", 0.2467, 0.9946, 0.3587], ["Si", 0.2499, 0.5018, 0.3579], ["Si", 0.7481, 0.9972, 0.3567], ["Si", 0.7437, 0.4992, 0.3605], ["Ge", 0.9992, 0.249, 0.3534], ["Ge", 0.9994, 0.7505, 0.3605], ["Ge", 0.5025, 0.2498, 0.3581], ["Ge", 0.4949, 0.7419, 0.3575], ["Ge", 0.1264, 0.1236, 0.3128], ["Ge", 0.3736, 0.3764, 0.3128], ["Ge", 0.1264, 0.6236, 0.3128], ["Ge", 0.3736, 0.8764, 0.3128], ["Ge", 0.6264, 0.1236, 0.3128], ["Ge", 0.8736, 0.3764, 0.3128], ["Ge", 0.6264, 0.6236, 0.3128], ["Ge", 0.8736, 0.8764, 0.3128], ["Ge", 0.0014, 0.9986, 0.2672], ["Ge", 0.2486, 0.2514, 0.2672], ["Ge", 0.0014, 0.4986, 0.2672], ["Ge", 0.2486, 0.7514, 0.2672], ["Ge", 0.5014, 0.9986, 0.2672], ["Ge", 0.7486, 0.2514, 0.2672], ["Ge", 0.5014, 0.4986, 0.2672], ["Ge", 0.7486, 0.7514, 0.2672], ["Ge", 0.3736, 0.1236, 0.2225], ["Ge", 0.3736, 0.6236, 0.2225], ["Ge", 0.8736, 0.1236, 0.2225], ["Ge", 0.8736, 0.6236, 0.2225], ["Si", 0.1264, 0.3764, 0.2225], ["Si", 0.1264, 0.8764, 0.2225], ["Si", 0.6264, 0.3764, 0.2225], ["Si", 0.6264, 0.8764, 0.2225], ["Si", 0.2486, 0.9986, 0.1788], ["Si", 0.2486, 0.4986, 0.1788], ["Si", 0.7486, 0.9986, 0.1788], ["Si", 0.7486, 0.4986, 0.1788], ["Ge", 0.0014, 0.2514, 0.1788], ["Ge", 0.0014, 0.7514, 0.1788], ["Ge", 0.5014, 0.2514, 0.1788], ["Ge", 0.5014, 0.7514, 0.1788], ["Ge", 0.1264, 0.1236, 0.1341], ["Ge", 0.3736, 0.3764, 0.1341], ["Ge", 0.1264, 0.6236, 0.1341], ["Ge", 0.3736, 0.8764, 0.1341], ["Ge", 0.6264, 0.1236, 0.1341], ["Ge", 0.8736, 0.3764, 0.1341], ["Ge", 0.6264, 0.6236, 0.1341], ["Ge", 0.8736, 0.8764, 0.1341], ["Ge", 0.0047, 0.9982, 0.0892], ["Ge", 0.2504, 0.2507, 0.0866], ["Ge", 0.9965, 0.5069, 0.0904], ["Ge", 0.2519, 0.7484, 0.0891], ["Ge", 0.4971, 0.0021, 0.0872], ["Ge", 0.7465, 0.2528, 0.0892], ["Ge", 0.5005, 0.4987, 0.0869], ["Ge", 0.7473, 0.7522, 0.0879], ["Ge", 0.3704, 0.1225, 0.0378], ["Ge", 0.3725, 0.6234, 0.0417], ["Ge", 0.8754, 0.1229, 0.0474], ["Ge", 0.8716, 0.6276, 0.0422], ["Si", 0.1241, 0.3884, 0.0481], ["Si", 0.1362, 0.8804, 0.0455], ["Si", 0.6282, 0.3784, 0.0421], ["Si", 0.6258, 0.8777, 0.044], ["Si", 0.2691, 0.9691, 0.9962], ["Si", 0.22, 0.5235, 0.0025], ["Si", 0.7381, 0.017, 0.005], ["Si", 0.7721, 0.4811, 0.0005], ["Ge", 0.9771, 0.2811, 0.0097], ["Ge", 0.0221, 0.7467, 0.0022], ["Ge", 0.5314, 0.2264, 0.9982], ["Ge", 0.4839, 0.7711, 0.9994], ["O", 0.335, 0.2602, 0.7914], ["Ti", 0.997, 0.912, 0.6938], ["Ti", 0.7904, 0.4178, 0.6371], ["N", 0.9878, 0.1803, 0.6692], ["O", 0.8871, 0.0281, 0.7199], ["Ti", 0.1246, 0.6653, 0.9164], ["Ti", 0.0026, 0.8913, 0.8931], ["Ti", 0.9931, 0.1493, 0.8508], ["O", 0.2636, 0.4566, 0.9609], ["O", 0.4166, 0.5544, 0.5866], ["O", 0.1052, 0.0201, 0.7287], ["O", 0.8102, 0.2415, 0.7402], ["O", 0.0255, 0.1362, 0.7912], ["O", 0.7677, 0.2534, 0.6495], ["N", 0.506, 0.2459, 0.9408], ["Ti", 0.0366, 0.4727, 0.8451], ["O", 0.2268, 0.3894, 0.55], ["Ti", 0.3839, 0.7004, 0.866], ["Ti", 0.2954, 0.5143, 0.7853], ["O", 0.9772, 0.0544, 0.9101], ["O", 0.2415, 0.7723, 0.5843], ["N", 0.1324, 0.2144, 0.8723], ["Ti", 0.2721, 0.2524, 0.5794], ["O", 0.6026, 0.2521, 0.8389], ["Ti", 0.4964, 0.4254, 0.6041], ["Ti", 0.098, 0.7833, 0.547], ["O", 0.0318, 0.2307, 0.961], ["O", 0.8431, 0.5959, 0.6442], ["O", 0.2756, 0.1201, 0.5436], ["Ti", 0.8532, 0.4158, 0.7502], ["O", 0.2726, 0.9656, 0.7963], ["O", 0.9472, 0.8072, 0.5349], ["Ti", 0.5932, 0.7812, 0.7568], ["O", 0.0418, 0.8314, 0.783], ["O", 0.8783, 0.5811, 0.7427], ["Ti", 0.3746, 0.3575, 0.9336], ["O", 0.6354, 0.0519, 0.8979], ["O", 0.492, 0.7738, 0.5652], ["O", 0.8654, 0.3648, 0.4623], ["O", 0.1969, 0.6842, 0.5014], ["O", 0.6941, 0.4523, 0.8753], ["Ti", 0.3069, 0.3316, 0.6861], ["Ti", 0.2176, 0.6208, 0.6993], ["Ti", 0.0179, 0.1967, 0.7311], ["O", 0.1295, 0.6297, 0.9836], ["O", 0.0167, 0.7894, 0.9463], ["O", 0.4703, 0.4527, 0.7998], ["O", 0.5426, 0.7186, 0.9505], ["O", 0.3723, 0.8759, 0.9821], ["O", 0.5543, 0.303, 0.7387], ["O", 0.2396, 0.777, 0.7142], ["Ti", 0.7973, 0.0281, 0.9052], ["O", 0.1393, 0.9313, 0.6605], ["O", 0.183, 0.2274, 0.7172], ["O", 0.7289, 0.5491, 0.9582], ["O", 0.9307, 0.3457, 0.8391], ["O", 0.9783, 0.5946, 0.8157], ["O", 0.7452, 0.7981, 0.5835], ["O", 0.4545, 0.4106, 0.6611], ["Ti", 0.6033, 0.5233, 0.8228], ["O", 0.4635, 0.6967, 0.7353], ["Ti", 0.1262, 0.0765, 0.5291], ["O", 0.8901, 0.9522, 0.6458], ["N", 0.2088, 0.3185, 0.6377], ["Ti", 0.6886, 0.2736, 0.7059], ["O", 0.8672, 0.3789, 0.988], ["O", 0.1711, 0.9045, 0.508], ["O", 0.3871, 0.1867, 0.6897], ["O", 0.6442, 0.9465, 0.5191], ["Ti", 0.5914, 0.5769, 0.9272], ["O", 0.0544, 0.53, 0.899], ["O", 0.8243, 0.1705, 0.8683], ["N", 0.3936, 0.8276, 0.4591], ["O", 0.0617, 0.4759, 0.4875], ["O", 0.3793, 0.8655, 0.6367], ["O", 0.9785, 0.7626, 0.708], ["Ti", 0.2255, 0.9353, 0.6131], ["Ti", 0.1133, 0.9742, 0.789], ["O", 0.492, 0.4785, 0.9491], ["O", 0.094, 0.9493, 0.5763], ["O", 0.8454, 0.89, 0.8802], ["Ti", 0.7693, 0.627, 0.6971], ["O", 0.0585, 0.9863, 0.8454], ["O", 0.4309, 0.2921, 0.583], ["Ti", 0.8827, 0.8786, 0.5859], ["O", 0.3765, 0.3471, 0.8764], ["O", 0.7311, 0.1662, 0.4857], ["O", 0.529, 0.6134, 0.8699], ["O", 0.496, 0.0962, 0.7723], ["N", 0.7597, 0.4354, 0.6989], ["Ti", 0.1436, 0.1559, 0.932], ["O", 0.2855, 0.6564, 0.9083], ["O", 0.1899, 0.0063, 0.9552], ["O", 0.6799, 0.7107, 0.4935], ["O", 0.8172, 0.9102, 0.4624], ["O", 0.3282, 0.6491, 0.8151], ["O", 0.7306, 0.7655, 0.7249], ["O", 0.8355, 0.0183, 0.5636], ["Ti", 0.8364, 0.0927, 0.6708], ["O", 0.0013, 0.7611, 0.6115], ["O", 0.2728, 0.2314, 0.9489], ["O", 0.0955, 0.7669, 0.8734], ["Ti", 0.999, 0.604, 0.6196], ["Ti", 0.4648, 0.5591, 0.6953], ["O", 0.9658, 0.0453, 0.4986], ["Ti", 0.7908, 0.0248, 0.5058], ["O", 0.3911, 0.8592, 0.8648], ["Ti", 0.4959, 0.2619, 0.7902], ["O", 0.3395, 0.9853, 0.7091], ["O", 0.5329, 0.9019, 0.7137], ["Ti", 0.3847, 0.7165, 0.602], ["N", 0.3165, 0.4823, 0.7229], ["Ti", 0.1662, 0.5222, 0.5248], ["Ti", 0.2574, 0.2907, 0.8419], ["O", 0.6373, 0.6464, 0.7918], ["Ti", 0.2305, 0.085, 0.6871], ["O", 0.6491, 0.1085, 0.6923], ["Ti", 0.0492, 0.2784, 0.6236], ["O", 0.0026, 0.357, 0.7444], ["O", 0.5435, 0.8797, 0.7996], ["O", 0.3317, 0.3568, 0.4681], ["O", 0.6613, 0.4377, 0.6034], ["O", 0.7339, 0.4145, 0.7968], ["Ti", 0.418, 0.9662, 0.8221], ["O", 0.0749, 0.5962, 0.5646], ["O", 0.6155, 0.6009, 0.6793], ["Ti", 0.6348, 0.8008, 0.54], ["N", 0.1898, 0.4336, 0.8224], ["O", 0.2679, 0.0872, 0.6266], ["O", 0.7988, 0.9738, 0.961], ["Ti", 0.0087, 0.6796, 0.7656], ["O", 0.0832, 0.1993, 0.5748], ["O", 0.1083, 0.5772, 0.66], ["Ti", 0.7627, 0.3315, 0.8477], ["N", 0.1427, 0.1487, 0.4711], ["O", 0.1483, 0.601, 0.7561], ["O", 0.9489, 0.4131, 0.6155], ["N", 0.3663, 0.6528, 0.6633], ["Ti", 0.4982, 0.0656, 0.7155], ["Ti", 0.3868, 0.816, 0.6949], ["O", 0.6451, 0.1191, 0.9928], ["O", 0.4132, 0.1041, 0.8565], ["Ti", 0.5333, 0.1693, 0.888]]}, "definitions": "The barrier for holes is the channel's valence edge less the insulator's, and that for electrons is the insulator's conduction edge less the channel's. By our own rule, the glass's valence edge passes over one filled level for every 20 anions, which in oxides usually puts it 0.2 to 0.7 eV under the highest, and with nitrogen can put it further. Its conduction edge passes over up to as many empty levels that are spread over fewer than ten atoms.", "run_times": ["r²SCAN and HSE06 on the channel's crystal in our DFT code (8 atoms): 227 s on 16 vCPUs (AMD EPYC).", "melt, quench and vibrations of the glass with PET-MAD, 6 runs (105 atoms): 2,280 to 2,873 s each on 4 vCPUs (AMD EPYC).", "r²SCAN relaxation of the glass in our DFT code, 6 runs (105 atoms): 161 to 489 s each on 16 vCPUs (AMD EPYC).", "levels of the glass in our DFT code, once with HSE06 and twice with dielectric-dependent PBE0, 6 runs (105 atoms): 326 to 529 s each on 16 vCPUs (AMD EPYC, Intel Xeon).", "melt and quench of the insulator on the channel with PET-MAD, 10 runs (231 atoms): 1,015 to 1,447 s each on 16 vCPUs (AMD EPYC).", "r²SCAN relaxation of the stack in our DFT code, 10 runs (231 atoms): 223 to 638 s each on 16 vCPUs (AMD EPYC, Intel Xeon)."]}